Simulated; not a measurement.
{"formula": "Ca2Pt4AlGe3", "space_group": "P-4m2", "property": "relaxed structure and formation energy", "method": {"name": "r²SCAN", "program": "our DFT code", "known_error": "On alloys and other crystals with few anions or none in our tests, it missed measured formation enthalpies by 0.05 eV per atom and volumes by 1.5% on average. Its competing phases and elements may have used any of our builds. Put on one zero, their energies agreed within 0.13 meV per atom in nine of ten, but about one magnetic run in fifty ended in another state."}, "notes": ["A learned potential took the relaxation's first steps, and DFT finished it. No distortion of lower symmetry was looked for, except any that an order of spins or orbitals brings, so the crystal may be unstable against one.", "The values with spin–orbit coupling rest on a further run, with no atom moved. All the others leave it out. In our tests on six compounds, our DFT code and VASP differed by 0.01 eV per atom on average in the coupling's effect on the formation energy.", "The hull is built from a list of measured and predicted phases of these elements, in the same method. Most of those were relaxed by a learned potential and then loosely by DFT, which in a few left the potential's cell as it was.", "In our tests the cohesive energies of 22 transition metals missed by 0.4 eV per atom on average, and a compound carries its elements' errors in proportion.", "The states at the Fermi level are averaged over about 0.1 eV.", "A label such as Pt1 counts that element's sites, in the structure's order.", "The formation energy is relative to fcc Ca, fcc Pt, fcc Al and diamond Ge.", "Our list of phases has no other structure of this formula, so none was compared."], "caution": "Some of these results are doubtful; see the notes after them.", "structure": {"cell": {"a": 4.192, "c": 10.55}, "sites": [["Ca", "2g", 0, 0.5, 0.2493], ["Pt", "1a", 0, 0, 0], ["Pt", "1b", 0.5, 0.5, 0], ["Pt", "2g", 0, 0.5, 0.6335], ["Al", "1c", 0.5, 0.5, 0.5], ["Ge", "1d", 0, 0, 0.5], ["Ge", "2g", 0, 0.5, 0.8657]], "relaxed_in": "r²SCAN", "before_relaxation": {"source": "a calculated one from the Alexandria database", "space_group": "P-4m2", "cell": {"a": 4.237, "c": 10.608}, "sites": [["Ca", "2g", 0, 0.5, 0.2486], ["Pt", "1a", 0, 0, 0], ["Pt", "1b", 0.5, 0.5, 0], ["Pt", "2g", 0, 0.5, 0.6325], ["Al", "1c", 0.5, 0.5, 0.5], ["Ge", "1d", 0, 0, 0.5], ["Ge", "2g", 0, 0.5, 0.8662]]}}, "values": {"formation_energy_eV_per_atom": -0.918, "energy_above_hull_meV_per_atom": 21, "cohesive_energy_eV_per_atom": 5.13, "band_gap_eV": 0.0, "states_at_fermi_level_per_eV_per_atom": 0.54, "unenhanced_sommerfeld_coefficient_mJ_per_K2_per_mol_of_atoms": 1.28, "density_g_per_cm3": 9.9, "volume_Å3_per_atom": 18.54, "magnetic_order": "none", "formation_energy_with_spin_orbit_eV_per_atom": -0.901, "band_gap_with_spin_orbit_eV": 0.0, "states_at_fermi_level_with_spin_orbit_per_eV_per_atom": 0.55, "dimensions_of_bonding": 3, "is_polar": false, "nearest_neighbours_Å": {"Pt–Ge": 2.45, "Pt–Al": 2.53, "Ca–Ge": 3.2}, "neighbours": {"Ca": "6 Ge (4 at 3.20 and 2 at 3.37 Å), 8 Pt (4 at 3.21 and 4 at 3.36 Å) and 2 Al at 3.37 Å [1 more Ge at 4.05 Å]", "Pt1 and Pt2": "4 Ge at 2.53 Å, 4 Pt at 2.96 Å and 4 Ca at 3.36 Å", "Pt3": "3 Ge (1 at 2.45 and 2 at 2.53 Å), 2 Al at 2.53 Å and 4 Ca at 3.21 Å", "Al": "4 Pt at 2.53 Å, 4 Ge at 2.96 Å and 4 Ca at 3.37 Å [distorted cuboctahedron]", "Ge1": "4 Pt at 2.53 Å, 4 Al at 2.96 Å and 4 Ca at 3.37 Å [distorted cuboctahedron]", "Ge2": "5 Pt (1 at 2.45 and 4 at 2.53 Å) and 4 Ca at 3.20 Å"}, "lowest_mixture_of_other_formulas": [{"formula": "CaPt2Ge2", "space_group": "P2_1/c", "share_of_atoms": 0.5, "formation_energy_eV_per_atom": -0.848, "structure_is_from": "OQMD"}, {"formula": "CaPtGe", "space_group": "Pnma", "share_of_atoms": 0.3, "formation_energy_eV_per_atom": -0.979, "structure_is_from": "the Materials Project"}, {"formula": "PtAl", "space_group": "P2_13", "share_of_atoms": 0.2, "formation_energy_eV_per_atom": -1.11, "structure_is_from": "the Materials Project"}], "energy_above_that_mixture_meV_per_atom": 21}, "notes_on_the_results": {"notes": ["In a separate calculation of its elastic constants at 0 K, a strain lowered the structure's energy, so it came out mechanically unstable. These values are for it undistorted.", "No lower state came from starting with parallel or opposed spins. The first, coarse run had moments, which died in the relaxation."]}, "run_times": {"relaxation_and_ground_state": ["The learned potential PET-MAD, first guess at the structure, which DFT may not use (10 atoms): 18 s on 4 vCPUs (Intel Xeon).", "Our DFT code, r²SCAN single point, 9 runs (10 atoms): from 11 s (216 k-points, light settings) to 31 s (196 k-points, spin-polarised, light settings) on 4 vCPUs (AMD EPYC), summing to 2.9 min.", "Our DFT code, r²SCAN single point, 3 runs (20 atoms, spin-polarised, light settings): from 17 s (98 k-points) to 32 s (128 k-points) on 16 vCPUs (AMD EPYC), summing to 70 s.", "Our DFT code, r²SCAN relaxation, 2 runs (10 atoms, 196 k-points, spin-polarised, 5 steps): 14 to 20 s each on 16 vCPUs (AMD EPYC).", "Our DFT code, r²SCAN single point with band energies (10 atoms, 256 k-points, bands at 126 k-points): 13 s on 16 vCPUs (AMD EPYC).", "Our DFT code, r²SCAN single point with density of states (10 atoms, 147 k-points, 1,176-point k-mesh for the density of states): 23 s on 4 vCPUs (AMD EPYC).", "Our DFT code, r²SCAN+SOC single point with density of states (10 atoms, 147 k-points, 1,176-point k-mesh for the density of states): 41 s on 16 vCPUs (AMD EPYC).", "Together these used 56 vCPU-minutes."]}}